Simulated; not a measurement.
{"material": "I4/mmm NbPd₃(112) on Fm-3m Rh(111)", "family": "joints between two conductors", "design": {"substrate": "Rh", "film": "NbPd3", "fit": 1}, "method": "One abrupt interface between two stoichiometric slabs in vacuum, at 0 K, with the film strained to the substrate. Indices are on the axes of each space group's standard setting. Each crystal was relaxed beforehand in r²SCAN+rVV10 in VASP. The learned potential PET-MAD ranked its faces and endings, and with D3 chose the arrangement, and but for magnetic metals and some other magnets set the film's thinning and inner displacements and each slab's far face, which DFT holds as they are. r²SCAN+rVV10 in our DFT code (PAW, 480 eV, dipole correction) relaxed up to 6 Å on each side of the interface, and the same atoms of each slab alone, for up to three pairs of endings. The values are those of the pair with the highest work of separation less the cost of its two cuts, which is the potential's less what the bare slabs gain in DFT.", "check_against_measurements": {"summary": "The works were compared with published values for 30 pairs. The 6 pairs of solid elements, whose values rest on estimated surface energies, were 0.27 J/m² off (root mean square), but the 24 of a metal on a carbide, nitride or boride, mostly measured as liquid drops and then raised by 28% (the median by which the solid metals' calculated surface energies exceed their liquids' measured surface tensions), were 1.3 J/m² too high on average, and their differences hardly beat predicting none (1.15 against 1.26 J/m²). The work functions of 41 faces, nearly all of elements, were 0.31 eV off, and 0.11 eV too low on average. Works between other compounds, and the distance, are unchecked. About a fifth of the library was added after this comparison: most of its magnets, ordered alloys and semimetals, every crystal of over 24 atoms, and those with Pr, Nd or a noble gas.", "properties": {"work of separation": {"bar": "missed, with an error in a change of 1.18 J/m², against a bar of 0.45 and 1.44 for predicting no change", "least_change_taken_as_resolved": "1.45 J/m²"}, "contact potential": {"bar": "missed, with an error in a change of 0.41 eV, against a bar of 0.30 and 0.82 for predicting no change", "least_change_taken_as_resolved": "0.45 eV"}}}, "warnings": ["Nothing tests how far the two crystals would react in time, or whether this interface could be grown. Other faces, endings or oxygen contents can give very different values."], "substrate": {"formula": "Rh", "space_group": "Fm-3m", "lattice_lengths_A": [3.795, 3.795, 3.795], "face": "(111)", "cells_in_the_ending": 1, "outer_planes_before_relaxing": "Rh, Rh at 2.2 Å", "bare_work_function_eV": 5.22}, "film": {"formula": "NbPd3", "space_group": "I4/mmm", "lattice_lengths_A": [3.896, 3.896, 7.995], "face": "(112)", "cells_in_the_ending": 1, "outer_planes_before_relaxing": "NbPd₃, NbPd₃ at 2.3 Å", "on_the_relaxed_bare_face": "each element's outermost atom lies at a depth of 0.0 Å for Pd and 0.3 Å for Nb", "note": "The lattice lengths are the unstrained crystal's, and the bare levels the strained film's.", "bare_work_function_eV": 5.01}, "fit": "1 cell of NbPd₃(112) on 4 of Rh(111), with [11-1] along [1-21], in 24.9 Å² and 48 atoms; the film is strained by −2.6% and −4.3% in the plane and +2.7% along its normal", "values": {"work_of_separation_J_per_m2": 4.91, "shortest_distance_across_A": 2.6, "contact_potential_eV": -0.21}, "standard_errors": {}, "definitions": {"work_of_separation_J_per_m2": "The energy to part the interface into two relaxed slabs, with the film still strained.", "shortest_distance_across_A": "The shortest distance between an atom of the substrate and one of the film.", "contact_potential_eV": "The film's work function less the substrate's, on the bare faces that join."}, "search": ["the learned potential PET-MAD, with D3's dispersion, relaxed 32 placings, and has a work of separation of 5.25 J/m² for this one", "NbPd₃ ends, before relaxing and in one cell of its face, in NbPd₃, NbPd₃ at 2.3 Å"], "other_endings": [], "bonding": "shortest distance across 2.60 Å (Nb–Rh, the film's atom first); contacts within 1.17 times their covalent radii and 0.7 Å of both atoms' shortest: Nb–Rh 12.0 per nm² at 2.60–2.61 Å, Pd–Rh 36.1 per nm² at 2.74–2.81 Å", "structure": {"cell_A": [[0.0, 4.647, 0.0], [-5.366, 0.0, 0.0], [0.0, 0.0, 38.4]], "symbols": "Rh Rh Rh Rh Rh Rh Rh Rh Rh Rh Rh Rh Rh Rh Rh Rh Rh Rh Rh Rh Rh Rh Rh Rh Nb Pd Pd Pd Nb Pd Pd Pd Nb Pd Pd Pd Nb Pd Pd Pd Nb Pd Pd Pd Nb Pd Pd Pd", "substrate_atoms": 24, "positions_from_the_learned_potential_A": [[-1.34, 0.77, 6.82], [-2.68, 1.55, 8.96], [-2.68, 0.0, 11.12], [-1.34, 0.78, 13.32], [-2.68, 1.56, 15.48], [-2.67, 0.01, 17.7], [-2.68, 3.1, 6.82], [-4.02, 3.87, 8.96], [-4.02, 2.33, 11.12], [-2.68, 3.1, 13.32], [-4.02, 3.88, 15.51], [-4.02, 2.34, 17.68], [-4.02, 0.77, 6.82], [-5.37, 1.55, 8.96], [-5.36, 0.0, 11.12], [-4.02, 0.78, 13.33], [-5.36, 1.56, 15.48], [-5.36, 0.01, 17.7], [-5.36, 3.1, 6.82], [-1.34, 3.87, 8.96], [-1.34, 2.33, 11.12], [-5.36, 3.1, 13.32], [-1.33, 3.86, 15.49], [-1.33, 2.31, 17.65], [-1.33, 2.06, 31.32], [-4.01, 2.09, 31.58], [-2.67, 4.42, 31.51], [-5.35, 4.43, 31.5], [-4.01, 0.59, 29.26], [-1.33, 0.56, 29.18], [-5.35, 2.89, 29.15], [-2.68, 2.9, 29.15], [-1.33, 3.71, 26.86], [-4.01, 3.71, 26.86], [-2.67, 1.38, 26.86], [-5.36, 1.38, 26.86], [-4.02, 2.22, 24.55], [-1.33, 2.22, 24.56], [-5.35, 4.55, 24.55], [-2.68, 4.55, 24.55], [-1.33, 0.72, 22.21], [-4.02, 0.74, 22.24], [-2.67, 3.05, 22.26], [-5.36, 3.05, 22.26], [-4.02, 3.86, 19.82], [-1.33, 3.88, 19.95], [-5.36, 1.54, 19.97], [-2.68, 1.53, 19.97]], "relaxed_positions_A": [[-1.34, 0.77, 6.82], [-2.68, 1.55, 8.96], [-2.68, 0.0, 11.12], [-1.34, 0.78, 13.31], [-2.67, 1.55, 15.48], [-2.65, 0.01, 17.7], [-2.68, 3.1, 6.82], [-4.02, 3.87, 8.96], [-4.02, 2.33, 11.12], [-2.68, 3.1, 13.31], [-4.02, 3.88, 15.51], [-4.02, 2.31, 17.68], [-4.02, 0.77, 6.82], [-5.37, 1.55, 8.96], [-5.36, 0.0, 11.12], [-4.02, 0.77, 13.32], [-5.37, 1.55, 15.48], [-5.38, 0.01, 17.7], [-5.36, 3.1, 6.82], [-1.34, 3.87, 8.96], [-1.34, 2.33, 11.12], [-5.36, 3.1, 13.31], [-1.34, 3.86, 15.49], [-1.34, 2.32, 17.65], [-1.33, 2.11, 31.37], [-4.02, 2.13, 31.62], [-2.68, 4.47, 31.55], [-5.36, 4.47, 31.55], [-4.02, 0.63, 29.3], [-1.34, 0.6, 29.22], [-5.35, 2.94, 29.2], [-2.68, 2.94, 29.2], [-1.33, 3.75, 26.9], [-4.02, 3.75, 26.9], [-2.67, 1.43, 26.9], [-5.36, 1.43, 26.9], [-4.02, 2.24, 24.56], [-1.33, 2.25, 24.59], [-5.35, 4.57, 24.58], [-2.68, 4.57, 24.58], [-1.33, 0.72, 22.25], [-4.02, 0.74, 22.26], [-2.67, 3.05, 22.28], [-5.36, 3.05, 22.28], [-4.02, 3.86, 19.78], [-1.33, 3.88, 19.99], [-5.36, 1.53, 19.98], [-2.68, 1.53, 19.98]], "largest_force_eV_per_A": 0.01}, "run_times": ["structure search with the learned potential PET-MAD and D3 (48 atoms): 84 s on 16 vCPUs (AMD EPYC).", "r²SCAN+rVV10 relaxation of a slab in our DFT code, 3 runs (24 to 48 atoms): 25 to 119 s each on 16 vCPUs (AMD EPYC).", "r²SCAN+rVV10 single point of a slab in our DFT code, 3 runs (24 to 48 atoms): 24 to 247 s each on 16 vCPUs (AMD EPYC, Intel Xeon)."]}